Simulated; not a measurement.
{"formula": "PbAc2Br8", "space_group": "C2/m", "property": "refractive index and optical absorption", "method": {"name": "r²SCAN with spin–orbit coupling, by independent particles, with the shift that would give HSE06's gap without the coupling, and without excitons, local fields or phonons", "program": "dft", "known_error": "In our tests it missed 15 measured gaps of compounds of Tl, Pb or Bi by 0.4 eV on average, mostly too low, and eight refractive indices were 4% too high."}, "notes": ["Each transition is smeared by 0.1 eV, which limits how well an onset is placed.", "Local fields would lower the index and the absorption most for light polarised perpendicular to its layers. In our tests on four layered semiconductors, that index less the one within the layers was 0.2 to 0.6 too high, so a large birefringence may be half the real one, and a small one many times too small or of the wrong sign.", "In our tests on five halides of Tl or Pb, HSE06's gap with the coupling was 0.4 to 1.0 eV narrower than the measured one.", "The remaining notes are on the crystal's structure and ground state.", "Without spin–orbit coupling, the gap in r²SCAN+rVV10 of a halide of Tl or Pb is typically about 10% too narrow.", "With spin–orbit coupling a gap in r²SCAN+rVV10 is usually too narrow, so it needn't be nearer the real one than the gap without."], "values": {"refractive_index_at_long_wavelengths": 2.04, "electronic_permittivity": 4.15, "refractive_index_at_589_nm": 2.11, "refractive_index_at_589_nm_by_polarisation": {"at 42° from c": 2.01, "at 40° from a": 2.15, "along b": 2.17}, "birefringence_at_long_wavelengths": 0.129, "birefringence_at_589_nm": 0.152, "abbe_number": 18, "onset_of_direct_absorption_at_1_per_μm_eV": 3.48, "onset_above_band_gap_eV": 0.04, "onset_of_direct_absorption_at_10_per_μm_eV": 3.93, "direct_absorption_at_589_nm_per_μm": 0, "efficiency_of_an_ideal_solar_cell_0.5_μm_thick_by_direct_absorption_percent": 1.3}, "structure": {"cell": {"a": 21.584, "b": 4.477, "c": 7.769, "beta": 88.88}, "sites": [["Pb", "2a", 0, 0, 0], ["Ac", "4i", 0.3385, 0, 0.6748], ["Br", "4i", 0.1053, 0, 0.5429], ["Br", "4i", 0.1414, 0, 0.0334], ["Br", "4i", 0.2674, 0, 0.3114], ["Br", "4i", 0.4832, 0, 0.7454]], "relaxed_in": "r²SCAN+rVV10", "starting_structure": "a calculated one from the Alexandria database"}, "ground_state": {"method": "r²SCAN+rVV10", "program": "dft", "energy_above_hull_meV_per_atom": 57, "magnetic_order": "none"}, "notes_on_the_results": {"notes": ["Every transition is moved up by 0.52 eV, which without the coupling would make the least direct gap 4.06 eV, as in HSE06. The coupling narrows r²SCAN's least direct gap by 0.58 eV, to 2.96 eV, which the shift makes 3.48 eV. It narrows r²SCAN's band gap by 0.52 eV, and the same change turns the 3.96 eV in HSE06 into 3.44 eV.", "The polarisations' onsets lie close together: their spread, from where one reaches 1 per μm to where all do, is 0.03 eV.", "Up to 10 eV, the mean ε₂, smoothed by 0.1 eV, has peaks of 2.2 at 4.1 eV and 6.1 at 8.1 eV.", "Without the coupling, by the same functional and shift, absorption would reach 1 per μm at 4.16 eV, which is 0.20 eV above its band gap of 3.96 eV; the spread between polarisations would be 0.38 eV; the index at 589 nm would be 2.08; the Abbe number would be 22.8; a film's efficiency would be 0.0%."]}, "run_times": {"this_property": ["r²SCAN single point, 2 runs (11 atoms): 19 s (25 k-points) and 65 s (135 k-points) on 4 vCPUs (Intel Xeon).", "r²SCAN single point with band energies (11 atoms, 25 k-points, bands at 63 k-points): 22 s on 16 vCPUs (Intel Xeon).", "r²SCAN single point with band energies (11 atoms, 25 k-points, bands at 27 k-points): 15 s on 4 vCPUs (AMD EPYC).", "HSE06 single point with band energies (11 atoms, 25 k-points, bands at 6 k-points): 20 s on 16 vCPUs (Intel Xeon).", "r²SCAN+SOC single point with band energies (11 atoms, 25 k-points, with a search for the band edges over many further k-points): 9.1 min on 16 vCPUs (Intel Xeon).", "r²SCAN+SOC single point with independent-particle optics (11 atoms, 36 k-points, 972-point k-mesh for the optics, 178 empty bands): 47 min on 32 vCPUs (Intel Xeon).", "r²SCAN single point with independent-particle optics (11 atoms, 36 k-points, 972-point k-mesh for the optics, 89 empty bands): 4.0 min on 16 vCPUs (Intel Xeon).", "r²SCAN single point with independent-particle optics (11 atoms, 60 k-points, 89 empty bands, k·p interpolation between the k-points): 23 min on 4 vCPUs (Intel Xeon).", "Together these used 30 vCPU-hours."]}}